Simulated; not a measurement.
{"formula": "Cr3FePd12", "space_group": "P4/mmm", "property": "altermagnetism and spin splitting", "method": {"name": "r²SCAN", "program": "dft", "known_error": "Its classing of a given order agreed with a second analysis for all 137 antiferromagnets in our tests, so it is as sure as the calculated order and structure."}, "notes": ["The remaining notes are on the crystal's structure and ground state.", "r²SCAN puts the magnetic metals Cr, Fe and Co too low in energy beside many of their compounds, so one that has been made can seem unstable, most of all where that element is among its competing phases.", "r²SCAN can give a metal moments that are too large, or that the real one lacks, and can choose the wrong order."], "values": {"is_altermagnet": false, "largest_spin_moment_within_a_sphere_μB": 3.6}, "structure": {"cell": {"a": 3.89, "c": 15.512}, "sites": [["Cr", "1a", 0, 0, 0], ["Cr", "2g", 0, 0, 0.2515], ["Fe", "1b", 0, 0, 0.5], ["Pd", "1c", 0.5, 0.5, 0], ["Pd", "1d", 0.5, 0.5, 0.5], ["Pd", "2h", 0.5, 0.5, 0.2518], ["Pd", "4i", 0, 0.5, 0.1256], ["Pd", "4i", 0, 0.5, 0.378]], "relaxed_in": "r²SCAN", "starting_structure": "a calculated one from the Alexandria database"}, "ground_state": {"method": "r²SCAN", "program": "dft", "energy_above_hull_meV_per_atom": 7, "magnetic_order": "antiferromagnetic"}, "notes_on_the_results": {"notes": ["In the calculated order, spins are parallel out to 3.85 Å, and opposed in all of the Cr1–Cr1 pairs at 3.89 Å and in all of the Cr2–Cr2 pairs at 3.89 Å. An element's sites are numbered as they come in the structure. The real crystal's pattern can be another.", "It isn't an altermagnet, since a translation takes one spin's atoms to the other's, which makes the two spins' bands the same at every k-point. None of the orders that were searched is one."]}}